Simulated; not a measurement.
{"formula": "LuYSi2O7", "space_group": "C2", "property": "spin–orbit splittings at the band edges", "method": {"name": "r²SCAN with spin–orbit coupling", "program": "dft", "known_error": "In our tests on 11 semiconductors with no atom heavier than tellurium, r²SCAN's split-off energies were typically 5% under the measured ones (in Carrier and Wei, arXiv:cond-mat/0403409), while its gaps are usually too narrow, and its spin splittings have had only one test against measurement (Sakano et al., arXiv:1205.3005)."}, "notes": ["The bands, and so the gap, were made self-consistent with spin–orbit coupling, with no atom moved.", "r²SCAN puts lutetium's filled 4f level too high, so it may form the valence top here or mix into it, where a real crystal's doesn't.", "Coordinates of k are in the reciprocal axes of the conventional cell.", "The remaining notes are on the crystal's structure and ground state.", "The gap in r²SCAN is typically 20 to 30% too narrow, by our tests."], "values": {"r²SCAN_gap_without_the_coupling_eV": 5.38, "r²SCAN_gap_with_the_coupling_eV": 5.32, "valence_top_at": "near k = (0.05, 0.02, 0.02)", "conduction_bottom_at": "Γ", "valence_spin_splitting_meV": 9, "valence_spin_splitting_coefficient_α_eV_Å": 0.08, "conduction_spin_splitting_meV": 0, "conduction_spin_splitting_coefficient_α_eV_Å": "under 0.05"}, "structure": {"cell": {"a": 6.824, "b": 8.901, "c": 4.727, "beta": 101.89}, "sites": [["Lu", "2a", 0, 0, 0], ["Y", "2a", 0, 0.6134, 0], ["Si", "4c", 0.2187, 0.3104, 0.4125], ["O", "2b", 0, 0.3237, 0.5], ["O", "4c", 0.1183, 0.8086, 0.2849], ["O", "4c", 0.2288, 0.1581, 0.2237], ["O", "4c", 0.2428, 0.4585, 0.219]], "relaxed_in": "r²SCAN", "starting_structure": "a guess, made by putting other elements into another crystal's structure, and relaxing or resizing it with learned potentials"}, "ground_state": {"method": "r²SCAN", "program": "dft", "energy_above_hull_meV_per_atom": 0, "magnetic_order": "none"}, "notes_on_the_results": {"notes": ["Without the coupling, neither edge is a threefold level that lies clear of the other bands, so no split-off energy is given.", "Spins at the valence edge: the band's two branches lie 8.6 meV apart. The edge lies 0.060 Å⁻¹ from Γ, where time reversal makes them meet, and 2.2 meV higher than the band there. Near Γ they part by 2αk, with a linear coefficient α of 0.08 eV Å roughly along [2 0 3] and next to nothing across it. The spins keep mostly to one axis, along [3 0 2]. Their component along it makes up 91% of their squared length, with each direction of k weighted by its splitting squared. Rashba's pattern makes up 16% of the spins' squared length, with the same weights.", "Spins at the conduction edge: the band's two branches lie within 1 meV of each other. Near Γ they have no splitting that is linear in k, or one with a coefficient under 0.05 eV Å. The fit gives about 0.018, which is too small to be resolved here."]}, "run_times": {"this_property": ["r²SCAN+SOC single point with band energies (11 atoms, 75 k-points, with a search for the band edges over many further k-points): 14 s on 16 vCPUs (AMD EPYC)."]}}